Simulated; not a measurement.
{"formula": "BiKrF7", "space_group": "P2_1/c", "property": "spin–orbit splittings at the band edges", "method": {"name": "r²SCAN with spin–orbit coupling", "program": "dft", "known_error": "In our tests on 11 semiconductors with no atom heavier than tellurium, r²SCAN's split-off energies were typically 5% under the measured ones (in Carrier and Wei, arXiv:cond-mat/0403409), while its gaps are usually too narrow, and its spin splittings have had only one test against measurement (Sakano et al., arXiv:1205.3005)."}, "notes": ["The bands, and so the gap, were made self-consistent with spin–orbit coupling, with no atom moved.", "The crystal has an inversion, which with time reversal keeps every level twofold, so no band's spins are split.", "Coordinates of k are in the reciprocal axes of the conventional cell.", "The remaining notes are on the crystal's structure and ground state.", "In a crystal of molecules, the gap in r²SCAN+rVV10 was typically 35 to 45% narrower than by G₀W₀ in our tests."], "values": {"r²SCAN_gap_without_the_coupling_eV": 3.25, "r²SCAN_gap_with_the_coupling_eV": 3.26, "valence_top_at": "near k = (0.15, 0, 0.4)", "conduction_bottom_at": "Γ", "valence_spin_splitting_meV": 0, "valence_spin_splitting_coefficient_α_eV_Å": 0, "conduction_spin_splitting_meV": 0, "conduction_spin_splitting_coefficient_α_eV_Å": 0}, "structure": {"cell": {"a": 5.161, "b": 10.608, "c": 10.76, "beta": 96}, "sites": [["Bi", "4e", 0.097, 0.009, 0.2622], ["Kr", "4e", 0.4837, 0.7312, 0.9784], ["F", "4e", 0.0092, 0.6401, 0.1217], ["F", "4e", 0.0926, 0.5822, 0.3907], ["F", "4e", 0.1899, 0.103, 0.6963], ["F", "4e", 0.2555, 0.6359, 0.6826], ["F", "4e", 0.3038, 0.5611, 0.9335], ["F", "4e", 0.3528, 0.1221, 0.9781], ["F", "4e", 0.4176, 0.1105, 0.2482]], "relaxed_in": "r²SCAN+rVV10", "starting_structure": "a measured one from the Crystallography Open Database"}, "ground_state": {"method": "r²SCAN+rVV10", "program": "dft", "energy_above_hull_meV_per_atom": 0, "magnetic_order": "none"}, "notes_on_the_results": {"notes": ["Without the coupling, neither edge is a threefold level that lies clear of the other bands, so no split-off energy is given.", "The remaining notes are on the crystal's structure and ground state.", "Its volume ends 5% smaller than in the measured structure from which it began. The calculation leaves out thermal and zero-point expansion."]}, "run_times": {"this_property": ["r²SCAN single point (36 atoms, 20 k-points): 27 s on 4 vCPUs (Intel Xeon).", "r²SCAN single point (36 atoms, 72 k-points): 31 s on 16 vCPUs (Intel Xeon).", "r²SCAN single point with band energies, 2 runs (36 atoms, 20 k-points): 12 s (bands at 16 k-points) and 34 s (bands at 63 k-points) on 16 vCPUs (Intel Xeon).", "r²SCAN+SOC single point with band energies (36 atoms, 20 k-points, with a search for the band edges over many further k-points): 56 s on 16 vCPUs (Intel Xeon).", "Together these used 37 vCPU-minutes."]}}